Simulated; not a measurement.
{"formula": "ZnAl2SeS3", "space_group": "P1", "property": "second-order optical susceptibility", "method": {"name": "r²SCAN perturbation theory to third order, for the electrons at low frequency with the ions held", "program": "The DFT code, with our own scripts for the figures over directions", "known_error": "In our tests on 17 crystals with gaps over 1.5 eV in r²SCAN, a main entry was typically 15% from the one measured with infrared light and at worst 3 times it, in NaNO₂, and small entries were far rougher."}, "notes": ["The response has local fields but no excitons, and keeps r²SCAN's own gap, which is about 3.4 eV on its k-mesh, though a mesh can miss the band edges.", "d is half of χ⁽²⁾, in Voigt's notation with x along a, y along b and z normal to both. Symmetry, and Kleinman's at low frequency, gives the entries that aren't listed, and all change sign in the inverted crystal.", "A powder's d is Kurtz and Perry's root mean square over orientations, which ignores phase matching. The largest d is a size, without its sign.", "The remaining notes are on the crystal's structure and ground state.", "The gap in r²SCAN is typically 20 to 30% too narrow, by our tests."], "structure": {"cell": {"a": 5.372, "b": 5.39, "c": 6.426, "alpha": 113.88, "beta": 114.01, "gamma": 90.69}, "sites": [["Zn", "1a", 0, 0, 0], ["Al", "1a", 0.5086, 0.491, 0.0001], ["Al", "1a", 0.7641, 0.2562, 0.5094], ["Se", "1a", 0.3849, 0.8654, 0.2738], ["S", "1a", 0.1333, 0.1308, 0.7469], ["S", "1a", 0.6261, 0.6108, 0.747], ["S", "1a", 0.875, 0.3784, 0.2555]], "relaxed_in": "r²SCAN", "starting_structure": "a calculated one from the Open Quantum Materials Database"}, "values": {"powder_d_pm_per_V": 7.17, "largest_d_with_pump_and_harmonic_polarised_alike_pm_per_V": 10.8, "light_polarised_for_that_d": "at θ = 53° from z and φ = 47° from x", "d_pm_per_V": {"d14": -8.33, "d13": -1.26, "d31": 1.21, "d11": -0.9, "d33": -0.79, "d23": -0.53, "d32": -0.48, "d22": -0.31, "d16": -0.1, "d12": -0.08}, "refractive_indices_for_light_polarised": {"at θ = 72° from z and φ = −135° from x": 2.219, "at θ = 23° from z and φ = 2° from x": 2.226, "at θ = 75° from z and φ = 130° from x": 2.235}, "miller_ratio_pm_per_V": 0.115}, "ground_state": {"method": "r²SCAN", "program": "dft", "energy_above_hull_meV_per_atom": 8, "magnetic_order": "none"}, "notes_on_the_results": {"notes": ["Miller's ratio is the powder's d over the cube of the mean linear susceptibility. The run bounds its own numerical error at 0.01 pm/V in an entry of d."]}, "run_times": {"this_property": ["r²SCAN DFPT Raman tensors and χ⁽²⁾ with their ground state (7 atoms, 3×3×3 k-mesh, 294-point k-mesh for the density and further k-points of its own for the field's response): 50 s on 16 vCPUs (AMD EPYC)."]}}